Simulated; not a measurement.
{"formula": "TiNI", "space_group": "Pmmn", "property": "electronic permittivity and Born charges", "method": {"name": "HSE06 perturbation theory, with the ions held, on the structure from r²SCAN+rVV10", "program": "dft", "known_error": "In our tests of HSE06 on 19 crystals without moments, the electronic permittivity was typically 2% from the measured one, and at worst 35% too low."}, "notes": ["The indices and the reflectance, at normal incidence, hold well below the gap and above the vibrations, and the polarisability is by Clausius and Mossotti's relation. A single permittivity is a mean over directions, and the single index and the reflectance follow from the mean electronic permittivity. The principal indices are listed lowest first, and the birefringence is their spread.", "Tensors have x along a and y in the plane of a and b, and a Born tensor is that of the atom at its site's listed position, with a row for each direction of the field.", "The structure's stability wasn't tested in HSE06."], "caution": "Some of these results are doubtful; see the notes after them.", "values": {"electronic_permittivity": 8.12, "refractive_index": 2.85, "principal_refractive_indices": [2.367, 2.902, 3.217], "birefringence": 0.85, "reflectance_below_the_gap": 0.231, "electronic_polarisability_Å3_per_formula_unit": 10.5, "electronic_permittivity_tensor": [[10.3, 0, 0], [0, 8.42, 0], [0, 0, 5.6]], "born_charges_e": [{"site": "Ti", "mean": 5.41, "tensor": [[7.12, 0, 0], [0, 6.85, 0], [0, 0, 2.26]]}, {"site": "N", "mean": -4.49, "tensor": [[-5.4, 0, 0], [0, -6.64, 0], [0, 0, -1.42]]}, {"site": "I", "mean": -0.92, "tensor": [[-1.72, 0, 0], [0, -0.21, 0], [0, 0, -0.84]]}]}, "structure": {"origin_choice": 2, "cell": {"a": 3.521, "b": 3.928, "c": 9.026}, "sites": [["Ti", "2a", 0.25, 0.25, 0.0777], ["N", "2b", 0.25, 0.75, 0.0342], ["I", "2b", 0.25, 0.75, 0.6796]], "relaxed_in": "r²SCAN+rVV10", "starting_structure": "a measured one from the Crystallography Open Database"}, "ground_state": {"method": "r²SCAN+rVV10", "program": "dft", "energy_above_hull_meV_per_atom": 0, "magnetic_order": "none"}, "notes_on_the_results": {"notes": ["Light that passes straight through the layers has indices of 2.902 and 3.217, which differ by 0.314.", "Where the gap without exact exchange is narrow or closed, as it is here, HSE06's electronic permittivity can be far off.", "Spin–orbit coupling closes the gap in r²SCAN+rVV10, so these values, which leave it out, may be far off.", "The remaining notes are on the crystal's structure and ground state.", "In r²SCAN+rVV10, a gap as narrow as this crystal's is often half the real one, or less."]}, "run_times": {"this_property": ["HSE06 single point (6 atoms, 60 k-points): 9 s on 16 vCPUs (AMD EPYC).", "HSE06 DFPT permittivity and Born charges with their ground state (6 atoms, 60 k-points, 480-point non-uniform k-mesh for the field's response in a reduced basis, 24-point k-mesh for the exact exchange in that response): 12 min on 32 vCPUs (AMD EPYC).", "Together these used 6.3 vCPU-hours."]}}